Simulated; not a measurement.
{"material": "amorphous SiO₂/largely crystalline HfO₂ with an oxide layer of Hg, at 3.6×10¹⁴ cations/cm²", "family": "thinner and thicker dipole layers between amorphous silica and largely crystalline hafnia", "design": {"dopant": "Hg", "codopant": null, "share": 50, "cations": 4}, "added_cations_1e14_per_cm2": {"Hg": 3.63}, "method": "Learned potentials made this structure. NEP89 quenched the two films, and PET-MAD relaxed them, and then, with every mass set to 25 u, melted the middle of the stack at 5000 K, held it at 3200 K for 4.5 ps, cooled it to 1400 K in 9 ps and then to 100 K, and relaxed it. r²SCAN at 500 eV (PAW, Γ point, dipole correction) then relaxed it for up to 12 steps, towards 0.12 eV/Å. Atoms tagged 0 stayed where the potentials put them, and those tagged 2 moved as one body. The undoped stacks' and crystalline oxides' values were calculated beforehand in the DFT code, with the same PAW files. A threshold shift is the vacuum step of a blank, which is the same stack with a layer of HfO₂, less this stack's. The blank's layer has as many cations as this one. What HSE06 adds to the blank is taken from a blank with eight. No cell was tested for whether bonds still join the silica to the hafnia.", "check_against_measurements": "At this dose the method failed its check. With La, Al and Y, mean shifts from the blank were 0.165 V off, where predicting no shift gives 0.166, though the three came out in the measured order. From the stack with no layer, which wasn't the check's zero, they were 0.05 V off. The measured values were interpolated or scaled from other doses, and the other elements and quantities are unchecked at this one. No measured shift was compared for Hg.", "limits": "There is no silicon channel, gate metal or fixed charge, and the layer was put at the interface by hand. The potentials have no explicit long-range electrostatics. PET-MAD's energies favour large dipoles more than r²SCAN's do, so it probably exaggerates differences between layers. The slab's free faces can set its gap. The melt's height is fixed by an assumed volume for each oxide, which the added thickness mostly repeats.", "note": "This is one small glass. Its step scatters from glass to glass by 0.6 to 1.2 V, depending on the layer, so only the mean of many is a prediction. A state's shares are as the DFT code divides it among the atoms, and another division would give other shares.", "zero_of_the_shifts": "The blank only adds HfO₂ to HfO₂, which should shift nothing, yet its vacuum step lies 0.21 ± 0.05 V from that of the stack with no layer, for an unknown cause. So the zero of these shifts is unsure by about that much, and those from the blank were mostly more negative than the measured ones.", "threshold_shift_of_all_cells_V": {"mean": -0.625, "standard_error": 0.087, "cells": 96, "mean_from_the_stack_with_no_layer": -0.365}, "r2SCAN": {"vacuum_step_hafnia_less_silica_eV": -1.167, "slab_gap_eV": 2.802, "highest_filled_state_shares": {"Si": 0.01, "O": 0.91, "Hf": 0.03, "Hg": 0.05}, "lowest_empty_state_shares": {"Si": 0.02, "O": 0.45, "Hf": 0.04, "Hg": 0.49}, "threshold_shift_V": 0.501, "largest_force_left_eV_per_angstrom": 0.119, "dopants": {"Hg": {"effective_coordination_number": 2.6, "oxygen_bond_angstrom": 2.068, "share_of_its_oxygens_on_Si": 0.73, "share_of_its_oxygens_on_Hf": 0.55}}, "Si_O_Si_bridges": 42, "oxygens_on_one_Si": 12, "O_O_bonds": 0}, "structure_from_the_learned_potentials": {"cell_angstrom": [10.5, 10.5, 28.0], "elements": "Si O Si O O O O O O Si O O Si O O O Si O O O Si O O O Si O O O O O Si O Si Si Si Si Si Si O O O O O Si Si O O O Si O O Si O Si Si O O Si O Si O O O O Si O O O O O Si O O O O Hf O O O O Hf O O Hf O Hf Hf O O O O O Hf O Hf O Hf O Hf Hf Hf O Hf O Hf O Hf O Hf O O Hf O O Hf O Hf O O O O O O Hf Hf Hf Hf O O O O Hf O O O O O O O O O Hf O O Hg O Hg Hg O O Hg O", "tags": "11010110011110111000000011111010111100011100100100101001100110111001000112222112122212121111211211121212221122211211221112111221122222221111221211111111", "positions_angstrom": [[8.519, 1.214, 11.542], [8.25, 1.822, 13.03], [9.562, 9.841, 6.598], [10.29, 8.466, 11.261], [8.583, 8.67, 5.989], [9.967, 1.365, 10.89], [1.472, 1.254, 12.383], [3.155, 3.699, 8.153], [9.185, 4.072, 5.893], [2.294, 5.355, 11.366], [1.699, 0.14, 9.979], [8.18, 10.134, 11.711], [8.081, 7.139, 9.394], [2.905, 9.26, 7.885], [10.26, 10.298, 13.937], [5.887, 3.685, 9.985], [2.595, 9.38, 9.488], [1.441, 1.63, 7.588], [7.373, 2.01, 6.072], [2.531, 6.176, 7.603], [7.741, 3.559, 6.524], [5.068, 5.57, 7.882], [2.299, 7.861, 5.662], [6.284, 1.317, 8.344], [1.075, 1.387, 10.809], [1.437, 2.724, 9.911], [9.692, 7.066, 9.172], [2.188, 3.933, 12.193], [0.845, 2.017, 14.932], [8.574, 0.166, 7.614], [9.507, 9.001, 14.549], [7.752, 3.458, 8.179], [3.645, 0.264, 15.303], [6.835, 2.588, 9.229], [6.574, 4.995, 10.745], [1.069, 0.805, 13.901], [7.122, 0.737, 7.087], [2.515, 6.272, 5.985], [0.587, 4.054, 7.608], [1.75, 8.006, 9.713], [7.631, 4.565, 11.908], [3.255, 5.462, 10.037], [2.121, 0.061, 5.684], [1.067, 1.28, 6.019], [8.776, 8.659, 11.781], [4.037, 5.784, 5.508], [10.129, 0.573, 5.685], [0.834, 5.951, 10.936], [3.575, 5.255, 8.437], [0.416, 9.106, 7.109], [5.511, 5.942, 11.494], [7.108, 8.424, 6.688], [7.782, 7.808, 10.85], [5.492, 5.781, 6.322], [1.964, 9.177, 6.559], [6.257, 3.87, 15.573], [4.64, 1.388, 14.633], [1.657, 3.068, 8.325], [7.347, 8.009, 8.248], [2.48, 4.688, 13.669], [7.397, 5.706, 9.525], [6.373, 9.893, 6.529], [3.97, 9.389, 10.33], [2.796, 6.099, 12.78], [0.397, 7.354, 10.238], [0.985, 2.749, 5.31], [1.237, 5.369, 5.437], [7.547, 1.855, 10.456], [6.233, 7.219, 6.056], [6.572, 4.59, 5.996], [0.334, 4.105, 6.007], [8.82, 8.114, 13.316], [2.046, 9.232, 17.622], [2.371, 8.222, 20.869], [0.608, 3.288, 22.684], [4.12, 7.108, 21.156], [5.866, 5.702, 20.67], [0.673, 1.25, 18.865], [4.059, 1.773, 19.094], [7.624, 0.481, 22.621], [5.842, 0.754, 18.601], [4.116, 3.292, 22.683], [0.615, 0.479, 22.627], [4.114, 1.857, 21.158], [7.647, 1.814, 19.042], [0.62, 7.105, 21.163], [9.382, 5.456, 18.518], [7.612, 3.291, 22.68], [8.922, 1.426, 16.683], [9.035, 4.053, 15.469], [7.333, 9.91, 18.319], [5.917, 7.4, 17.144], [9.363, 4.441, 22.257], [9.128, 6.78, 16.989], [5.912, 5.889, 18.555], [2.359, 0.445, 20.673], [9.264, 0.559, 18.406], [2.608, 6.858, 16.871], [7.784, 3.066, 16.907], [2.362, 4.44, 22.258], [2.533, 0.512, 18.502], [5.864, 2.973, 20.863], [0.637, 7.738, 17.205], [4.113, 5.732, 22.624], [0.61, 1.855, 21.155], [4.127, 8.54, 22.684], [7.824, 8.303, 17.291], [0.602, 6.857, 19.077], [5.865, 4.442, 22.252], [7.62, 8.541, 22.682], [5.871, 8.225, 20.861], [4.004, 8.279, 17.325], [9.695, 3.548, 17.926], [9.363, 5.701, 20.677], [2.522, 5.384, 18.219], [5.914, 2.025, 17.067], [9.373, 9.693, 22.253], [9.374, 8.223, 20.869], [4.5, 4.656, 17.72], [4.377, 9.399, 15.711], [3.221, 1.188, 16.615], [0.625, 8.538, 22.69], [7.421, 4.609, 18.19], [4.281, 3.15, 16.272], [0.45, 3.524, 16.19], [7.616, 1.857, 21.151], [5.873, 9.69, 22.253], [7.674, 6.987, 19.065], [0.639, 5.414, 17.248], [5.868, 0.448, 20.67], [7.611, 5.733, 22.63], [7.62, 7.108, 21.157], [4.117, 0.481, 22.626], [2.361, 2.969, 20.872], [9.369, 0.448, 20.666], [2.357, 5.697, 20.674], [0.142, 7.995, 15.179], [1.147, 4.77, 14.602], [4.063, 6.86, 19.018], [4.373, 9.795, 18.557], [0.614, 5.73, 22.634], [2.372, 9.69, 22.258], [9.775, 9.174, 17.838], [9.362, 2.975, 20.864], [6.854, 4.42, 13.739], [2.35, 10.432, 14.416], [9.651, 5.971, 14.636], [6.475, 1.381, 13.823], [2.349, 3.607, 17.156], [8.244, 9.17, 15.531], [4.788, 7.687, 10.903], [3.653, 4.078, 14.589]]}, "structure_after_r2SCAN": {"cell_angstrom": [10.5, 10.5, 28.0], "elements": "Si O Si O O O O O O Si O O Si O O O Si O O O Si O O O Si O O O O O Si O Si Si Si Si Si Si O O O O O Si Si O O O Si O O Si O Si Si O O Si O Si O O O O Si O O O O O Si O O O O Hf O O O O Hf O O Hf O Hf Hf O O O O O Hf O Hf O Hf O Hf Hf Hf O Hf O Hf O Hf O Hf O O Hf O O Hf O Hf O O O O O O Hf Hf Hf Hf O O O O Hf O O O O O O O O O Hf O O Hg O Hg Hg O O Hg O", "tags": "11010110011110111000000011111010111100011100100100101001100110111001000112222112122212121111211211121212221122211211221112111221122222221111221211111111", "positions_angstrom": [[8.693, 1.213, 11.462], [8.566, 1.91, 12.917], [9.562, 9.841, 6.598], [10.363, 8.567, 11.129], [8.583, 8.67, 5.989], [10.128, 1.19, 10.78], [1.671, 1.517, 12.301], [3.155, 3.699, 8.153], [9.185, 4.072, 5.893], [2.373, 5.498, 11.347], [1.934, 0.192, 9.992], [8.228, 10.169, 11.691], [8.134, 7.15, 9.372], [2.905, 9.26, 7.885], [10.564, 10.582, 13.796], [5.949, 3.654, 10.006], [2.722, 9.377, 9.492], [1.441, 1.63, 7.588], [7.373, 2.01, 6.072], [2.531, 6.176, 7.603], [7.741, 3.559, 6.524], [5.068, 5.57, 7.882], [2.299, 7.861, 5.662], [6.284, 1.317, 8.344], [1.216, 1.414, 10.765], [1.463, 2.782, 9.904], [9.747, 7.084, 9.122], [2.411, 4.126, 12.235], [1.193, 2.306, 14.868], [8.574, 0.166, 7.614], [9.831, 9.292, 14.415], [7.752, 3.458, 8.179], [3.99, 0.666, 15.134], [6.882, 2.565, 9.23], [6.669, 4.982, 10.696], [1.36, 1.095, 13.835], [7.122, 0.737, 7.087], [2.515, 6.272, 5.985], [0.587, 4.054, 7.608], [1.855, 8.021, 9.731], [7.813, 4.583, 11.774], [3.317, 5.526, 10.016], [2.121, 0.061, 5.684], [1.067, 1.28, 6.019], [8.88, 8.716, 11.73], [4.037, 5.784, 5.508], [10.129, 0.573, 5.685], [0.877, 6.004, 10.919], [3.575, 5.255, 8.437], [0.416, 9.106, 7.109], [5.621, 5.903, 11.5], [7.108, 8.424, 6.688], [7.888, 7.788, 10.862], [5.492, 5.781, 6.322], [1.964, 9.177, 6.559], [6.613, 4.374, 15.553], [4.918, 1.82, 14.423], [1.657, 3.068, 8.325], [7.347, 8.009, 8.248], [2.753, 4.983, 13.636], [7.421, 5.729, 9.455], [6.373, 9.893, 6.529], [4.134, 9.344, 10.263], [2.911, 6.371, 12.667], [0.461, 7.396, 10.179], [0.985, 2.749, 5.31], [1.237, 5.369, 5.437], [7.705, 1.856, 10.391], [6.233, 7.219, 6.056], [6.572, 4.59, 5.996], [0.334, 4.105, 6.007], [9.105, 8.271, 13.285], [2.47, 9.664, 17.435], [2.798, 8.701, 20.691], [1.035, 3.767, 22.506], [4.547, 7.587, 20.978], [6.292, 6.18, 20.492], [1.104, 1.696, 18.678], [4.491, 2.216, 18.901], [8.051, 0.96, 22.443], [6.256, 1.153, 18.43], [4.543, 3.771, 22.505], [1.041, 0.958, 22.449], [4.54, 2.336, 20.98], [8.041, 2.272, 18.846], [1.047, 7.584, 20.985], [9.798, 5.901, 18.377], [8.039, 3.77, 22.502], [9.429, 1.913, 16.551], [9.414, 4.412, 15.402], [7.781, 10.346, 18.176], [6.328, 7.834, 16.973], [9.789, 4.92, 22.079], [9.542, 7.205, 16.84], [6.313, 6.333, 18.38], [2.785, 0.924, 20.494], [9.695, 0.985, 18.25], [3.013, 7.27, 16.708], [8.152, 3.478, 16.83], [2.789, 4.919, 22.08], [2.954, 0.936, 18.336], [6.29, 3.452, 20.684], [1.059, 8.17, 17.028], [4.539, 6.211, 22.446], [1.037, 2.334, 20.977], [4.553, 9.019, 22.506], [8.231, 8.723, 17.154], [1.019, 7.338, 18.903], [6.292, 4.921, 22.074], [8.046, 9.02, 22.504], [6.297, 8.704, 20.683], [4.41, 8.706, 17.142], [10.07, 3.974, 17.882], [9.79, 6.18, 20.499], [2.918, 5.815, 18.082], [6.322, 2.354, 16.844], [9.8, 10.172, 22.075], [9.8, 8.702, 20.691], [4.89, 5.074, 17.615], [4.791, 9.835, 15.536], [3.594, 1.589, 16.451], [1.051, 9.016, 22.512], [7.827, 5.067, 18.05], [4.655, 3.553, 16.177], [0.811, 3.8, 16.169], [8.042, 2.336, 20.973], [6.3, 10.169, 22.075], [8.081, 7.444, 18.901], [1.044, 5.78, 17.161], [6.294, 0.927, 20.492], [8.038, 6.212, 22.452], [8.046, 7.587, 20.979], [4.543, 0.96, 22.448], [2.788, 3.448, 20.694], [9.795, 0.926, 20.488], [2.783, 6.176, 20.496], [0.505, 8.332, 15.024], [1.46, 5.062, 14.604], [4.477, 7.32, 18.844], [4.788, 10.211, 18.392], [1.041, 6.209, 22.456], [2.798, 10.169, 22.08], [10.199, 9.62, 17.634], [9.789, 3.454, 20.686], [7.169, 4.652, 13.658], [2.676, 10.744, 14.306], [9.972, 6.281, 14.519], [6.762, 1.65, 13.699], [2.743, 3.99, 17.065], [8.573, 9.558, 15.372], [4.904, 7.639, 10.873], [4.01, 4.489, 14.509]]}, "run_times": ["melt and quench of 2 cells with the learned potential PET-MAD, 64 runs (152 atoms): 1,968 to 5,319 s each on 4 vCPUs (AMD EPYC, Intel Xeon).", "r²SCAN relaxation, 122 runs (152 atoms): 125 to 1,780 s each on 16 vCPUs (AMD EPYC, Intel Xeon).", "HSE06 single point, 4 runs (152 atoms): 335 to 426 s each on 16 vCPUs (AMD EPYC)."]}